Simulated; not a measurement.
{"film": "organosilicate glass (SiCOH) with two methyl groups to three Si", "guest": "Co", "charge": "+1", "method": "Plane-wave PAW DFT in our DFT code, at Γ, in fixed periodic cells with one added atom of the guest. Many starts were proposed by a learned potential, and r²SCAN found every structure here, with a cutoff of 330 eV, coarse grids and a held total spin. Energies are single points at those structures, with a free spin and the program's search for lower electronic states, in r²SCAN, r²SCAN+rVV10 and PBEsol at 570 eV, and in HSE06 and DD-PBE0 at 510 eV. (The cutoffs are smooth, and the program's warnings quote their upper ends, 10% higher.) Another method may prefer another site, spin or path than r²SCAN's. DD-PBE0 is PBE0 with 1/ε∞ of exact exchange, here 0.48. A full shell with a wide gap was tested for a magnetic state only in r²SCAN. There is no spin–orbit coupling, and no thermal or zero-point term. A cell's highest filled and lowest empty Kohn–Sham levels are given where they lie at the guest, shifted for its images, which can put them outside the gap.", "cells": "The film is modelled by 5 periodic cells, with no surface, which were chosen from 12 for a low energy and a wide gap. Each was built from chosen groups, with no dangling bond, by Wooten, Winer and Weaire's bond switching on our own rough springs, at a chosen 1.45 g/cm³, so its chemistry is assumed, and a deposited film has more defects. The learned potential PET-MAD-S 1.6 then relaxed each, with or without a brief anneal, and kept whichever of 50 or more local disturbances lowered it, and r²SCAN+rVV10 relaxed it to zero stress. This record uses 4 of them.", "check_against_measurements": "This film and charge haven't been checked. In the method's main check, which it missed, singly charged ions' barriers in SiO₂ and As₂Se₃ were about a quarter too low. Six looser comparisons were from 56% too low to 31% too high, and four disputed or doubtful measurements were missed by factors of 2 to 9.", "known_errors": "Cells' barriers scatter by a median 21% of their mean. A missed chain leaves a barrier too high, and a missed site too low. Searched twice as hard from another seed, 11 barriers under 2.8 eV moved by a mean of 7% (37% at worst). Higher ones are usually too high: 11 moved by a mean of 12% (39% at worst), mostly downwards. The RPA, at r²SCAN's structures, differed from 113 full shells' barriers by a mean of 4%, and VASP's r²SCAN from 14 barriers by 1%. In cells four times as large, 9 barriers at charge +1 moved by a mean of 1.4%, and 3 other saddles weren't found again. Real films have rarer and deeper traps, and other defects, than a few small cells do.", "film_alone": {"atoms_in_a_cell": {"Si": 27, "C": 18, "O": 45, "H": 54}, "density_g_per_cm3": 1.6, "r²SCAN_permittivity_at_Γ_as_a_median_of_three_cells": {"static": 3.08, "optical": 2.09}, "gap_at_Γ_eV": {"r²SCAN": 6.3, "r²SCAN+rVV10": 6.16, "PBEsol": 5.66, "HSE06": 7.13, "DD-PBE0": 9.95}}, "definitions": "A cell's barrier is the highest top on the lowest chain of hops found that takes the guest from its lowest site to a site at least 10 Å away, and counts from the lowest site. The search, in r²SCAN, pulled the guest from the low sites in many directions, ran elastic bands between some of them, converged the saddles that mattered, and relaxed to both sides of each. The other methods were run only at the first site and r²SCAN's one or two highest tops, so they can miss their own highest. It's that atom's own barrier, with no field and no other defect. The charge is the whole cell's, and the barrier has no correction for its images. The film's strain energy is that of its atoms as they stand, with the guest taken away, over the untouched film. Its lasting change compares the last site with the first, each emptied and relaxed. Two of the film's atoms count as bonded up to 0.33 Å over their covalent radii's sum, unless both are Si, Ge, B or P and they share two or more N, O or C neighbours. A bond is listed as broken or made only if their distance also changes by over 0.5 Å, and a metal's contacts with metals, Si or Ge aren't listed.", "this_charge's_mean_energy_over_the_stablest_at_mid-gap_eV": {"r²SCAN": 0.0, "HSE06": 0.0}, "mean_barrier_eV": {"r²SCAN": 0.78, "r²SCAN+rVV10": 0.83, "PBEsol": 0.76, "HSE06": 0.71, "DD-PBE0": 0.8}, "methods_spread_percent_of_r²SCAN's": 15, "methods_agree_on_the_cells'_order": false, "rates": {"about": "log₁₀ of the rate a second of such a move, from each method's mean barrier, with an assumed prefactor of 10¹³ a second, no field, and the film and the charge unchanged. An error of 0.2 eV is 1.5 powers of ten at 400 °C.", "100 °C": {"r²SCAN": 2.5, "r²SCAN+rVV10": 1.8, "PBEsol": 2.7, "HSE06": 3.4, "DD-PBE0": 2.2, "r²SCAN's_slowest_and_fastest_cells": [-0.1, 4.7]}, "400 °C": {"r²SCAN": 7.2, "r²SCAN+rVV10": 6.8, "PBEsol": 7.3, "HSE06": 7.7, "DD-PBE0": 7.0, "r²SCAN's_slowest_and_fastest_cells": [5.7, 8.4]}}, "by_cell": {"cell 1": {"search": "163 pulls and 7 bands met 87 sites and 17 converged saddles, in 6,385 force calls, of which the last 3,833 gained little or nothing.", "barrier_eV": {"r²SCAN": 0.74, "r²SCAN+rVV10": 0.76, "PBEsol": 0.62, "HSE06": 0.75, "DD-PBE0": 0.88}, "r²SCAN": {"lowest_site": {"film's_bonds_changed": "none", "neighbours_Å": "H 1.96, O 2.08, O 2.12, O 2.26", "guest's_Bader_charge_e": 0.81, "cell's_moment_μB": 2.0, "guest's_Hirshfeld_moment_μB": 1.89, "highest_filled_level": {"over_the_film's_valence_edge_eV": 2.6, "share_on_the_guest": 0.92}, "film's_strain_energy_eV": 0.51, "atoms_within_3.6_Å_of_the_guest_xyz": "H 0.22 1.88 0.53; O -0.66 0.22 -1.96; O 0.49 -0.88 1.87; O -1.90 -0.37 1.16; H 1.87 1.63 -0.22; C 1.31 2.09 0.60; O -0.04 -2.16 -1.36; Si -1.01 -0.60 2.52; H 1.70 1.71 1.55; Si -0.21 -1.22 -2.68; Si 1.57 -2.13 1.74; Si -1.00 1.70 -2.55; O 2.81 -1.52 0.92; O 0.83 -3.28 0.84; O -0.99 0.81 3.28; O -2.04 2.44 -1.56; Si -3.49 0.03 0.88"}, "highest_top": {"distance_from_the_lowest_site_Å": 4.9, "film's_bonds_changed_since_then": "none", "neighbours_Å": "H 1.74, O 1.99, O 2.21", "guest's_Bader_charge_e": 0.8, "cell's_moment_μB": 2.0, "guest's_Hirshfeld_moment_μB": 1.9, "highest_filled_level": {"over_the_film's_valence_edge_eV": 1.42, "share_on_the_guest": 0.83}, "lowest_empty_level": {"over_the_film's_valence_edge_eV": 3.69, "share_on_the_guest": 0.75}, "film's_strain_energy_eV": 0.73, "atoms_within_3.6_Å_of_the_guest_xyz": "H -1.59 -0.61 0.34; O 1.56 0.68 1.03; O 0.12 -0.24 -2.20; C -2.15 -0.37 -0.64; Si -1.37 0.46 -2.12; H 0.63 -2.04 1.49; O -1.01 2.65 0.66; O 1.18 2.64 -0.71; O -1.12 2.04 -1.87; H -2.51 -1.35 -0.95; H -2.99 0.22 -0.28; Si 2.23 2.09 0.39; H 1.22 -2.71 -0.92; Si 1.97 -0.19 2.42; Si -0.40 3.02 -0.80; C 1.58 -1.94 2.02; H 2.65 -1.67 -1.03; H -1.84 0.04 2.77; C 1.95 -2.28 -1.61; Si 1.16 -1.30 -2.94"}, "hops": [{"top_eV": 0.35, "top_is": "the highest point of a pull or a band, as no saddle converged", "neighbours_at_the_top_Å": "H 2.08, O 2.09, O 2.19, O 2.31", "next_site_eV": 0.1, "neighbours_there_Å": "H 1.87, O 2.16, O 2.20, O 2.21, O 2.24", "guest_moves_Å": 3.4, "film's_largest_move_Å": 0.8, "lesser_sites_passed": 6}, {"top_eV": 0.74, "neighbours_at_the_top_Å": "H 1.74, O 1.99, O 2.21", "next_site_eV": 0.41, "neighbours_there_Å": "H 1.79, O 2.11, O 2.14, O 2.21, O 2.25", "guest_moves_Å": 5.1, "film's_largest_move_Å": 0.4, "lesser_sites_passed": 6}, {"top_eV": 0.68, "neighbours_at_the_top_Å": "H 1.80, O 2.10, O 2.14, O 2.23", "next_site_eV": 0.43, "neighbours_there_Å": "O 1.97, O 2.12, O 2.13", "guest_moves_Å": 2.9, "film's_largest_move_Å": 1.6, "lesser_sites_passed": 1}, {"top_eV": 0.65, "neighbours_at_the_top_Å": "H 1.82, O 2.12, O 2.23, O 2.44, O 2.48", "next_site_eV": 0.34, "neighbours_there_Å": "H 1.93, O 2.08, O 2.16, O 2.21", "guest_moves_Å": 0.8, "film's_largest_move_Å": 1.8}, {"top_eV": 0.55, "neighbours_at_the_top_Å": "H 1.93, O 2.12, O 2.29, O 2.51", "next_site_eV": 0.42, "neighbours_there_Å": "H 1.86, O 2.10, O 2.15, O 2.27", "guest_moves_Å": 1.1, "film's_largest_move_Å": 0.4}, {"top_eV": 0.65, "neighbours_at_the_top_Å": "H 1.73, O 2.04, O 2.20", "next_site_eV": 0.57, "neighbours_there_Å": "H 1.83, H 1.90, O 2.00, O 2.27", "guest_moves_Å": 1.5, "film's_largest_move_Å": 1.6, "lesser_sites_passed": 1}], "film's_bonds_changed_at_the_end": "none", "lasting_change_in_the_film_eV": 0.0}}, "cell 2": {"search": "153 pulls and 5 bands met 74 sites and 17 converged saddles, in 6,203 force calls, of which the last 3,905 gained little or nothing.", "barrier_eV": {"r²SCAN": 0.8, "r²SCAN+rVV10": 0.88, "PBEsol": 0.85, "HSE06": 0.67, "DD-PBE0": 0.79}, "r²SCAN": {"lowest_site": {"film's_bonds_changed": "none", "neighbours_Å": "O 2.11, O 2.13, O 2.28, O 2.32, O 2.42", "guest's_Bader_charge_e": 0.82, "cell's_moment_μB": 2.0, "guest's_Hirshfeld_moment_μB": 1.89, "highest_filled_level": {"over_the_film's_valence_edge_eV": 2.89, "share_on_the_guest": 0.91}, "film's_strain_energy_eV": 0.6, "atoms_within_3.6_Å_of_the_guest_xyz": "O 1.13 0.39 -1.74; O -0.70 -1.16 1.64; O -0.40 1.89 1.20; O -1.91 -0.51 -1.21; O 2.36 0.26 0.47; Si 2.45 1.05 -0.96; Si 0.60 -2.14 1.97; O 1.08 -2.75 0.54; Si -2.06 1.96 1.17; O -2.54 1.88 -0.38; Si -1.49 -1.74 -2.23; O -0.76 -2.87 -1.32; Si 2.52 0.17 2.10; O -2.62 0.62 1.90; O 1.77 -1.19 2.56; Si -2.08 -0.79 2.50; Si -3.14 0.58 -1.13; Si 0.93 -0.22 -3.26; H 1.32 3.16 -0.43; O -0.42 -1.10 -3.27; Si 0.43 2.33 2.59; O 1.81 1.49 2.69"}, "highest_top": {"distance_from_the_lowest_site_Å": 9.0, "film's_bonds_changed_since_then": "none", "neighbours_Å": "H 1.98, O 2.10, O 2.19", "guest's_Bader_charge_e": 0.79, "cell's_moment_μB": 2.0, "guest's_Hirshfeld_moment_μB": 1.93, "highest_filled_level": {"over_the_film's_valence_edge_eV": 1.88, "share_on_the_guest": 0.93}, "lowest_empty_level": {"over_the_film's_valence_edge_eV": 4.18, "share_on_the_guest": 0.4}, "film's_strain_energy_eV": 0.51, "atoms_within_3.6_Å_of_the_guest_xyz": "H 1.64 0.24 1.08; O -0.91 -0.69 -1.76; O 0.79 -2.00 -0.44; C 2.01 1.15 0.58; H -1.59 0.93 1.58; H 2.17 0.97 -0.49; H 1.37 2.02 0.73; H -0.02 1.21 2.41; Si 0.28 -1.84 -2.00; C -1.10 1.34 2.47; O 1.46 -1.15 -2.84; Si 1.43 -3.10 0.63; Si -2.35 -0.50 -2.59; H 0.62 -1.24 3.31"}, "hops": [{"top_eV": 0.54, "neighbours_at_the_top_Å": "O 1.93, O 1.98, O 2.25", "next_site_eV": 0.34, "neighbours_there_Å": "H 1.76, O 2.07, O 2.13, O 2.14", "guest_moves_Å": 3.2, "film's_largest_move_Å": 1.2, "lesser_sites_passed": 1}, {"top_eV": 0.59, "neighbours_at_the_top_Å": "H 1.72, O 2.03, O 2.34, O 2.34, Si 2.43", "next_site_eV": 0.48, "neighbours_there_Å": "H 1.70, O 2.02, O 2.23, O 2.23, Si 2.52", "guest_moves_Å": 1.3, "film's_largest_move_Å": 1.0, "lesser_sites_passed": 1}, {"top_eV": 0.6, "neighbours_at_the_top_Å": "H 1.73, O 2.10, O 2.10, O 2.29", "next_site_eV": 0.42, "neighbours_there_Å": "H 1.74, O 2.06, O 2.11, O 2.15", "guest_moves_Å": 1.6, "film's_largest_move_Å": 2.2}, {"top_eV": 0.63, "top_is": "the highest point of a pull or a band, as no saddle converged", "neighbours_at_the_top_Å": "H 1.81, O 2.03, O 2.22, O 2.48", "next_site_eV": 0.44, "neighbours_there_Å": "H 1.81, O 2.08, O 2.20, O 2.33", "guest_moves_Å": 1.6, "film's_largest_move_Å": 0.6}, {"top_eV": 0.79, "neighbours_at_the_top_Å": "H 1.82, H 1.93, O 2.17, O 2.21, O 2.48", "next_site_eV": 0.64, "neighbours_there_Å": "H 1.88, H 2.00, O 2.12, O 2.16", "guest_moves_Å": 3.3, "film's_largest_move_Å": 0.5, "lesser_sites_passed": 3}, {"top_eV": 0.8, "neighbours_at_the_top_Å": "H 1.98, O 2.10, O 2.19", "next_site_eV": 0.5, "neighbours_there_Å": "H 1.77, H 1.88, O 2.12, O 2.13", "guest_moves_Å": 2.2, "film's_largest_move_Å": 1.4, "lesser_sites_passed": 1}], "film's_bonds_changed_at_the_end": "none", "lasting_change_in_the_film_eV": 0.0}}, "cell 3": {"search": "160 pulls and 6 bands met 99 sites and 23 converged saddles, in 7,557 force calls, of which the last 4,303 gained little or nothing.", "barrier_eV": {"r²SCAN": 0.62, "r²SCAN+rVV10": 0.63, "PBEsol": 0.66, "HSE06": 0.53, "DD-PBE0": 0.51}, "r²SCAN": {"lowest_site": {"film's_bonds_changed": "none", "neighbours_Å": "O 1.98, O 1.98, O 2.25", "guest's_Bader_charge_e": 0.78, "cell's_moment_μB": 2.0, "guest's_Hirshfeld_moment_μB": 1.92, "highest_filled_level": {"over_the_film's_valence_edge_eV": 1.88, "share_on_the_guest": 0.89}, "lowest_empty_level": {"over_the_film's_valence_edge_eV": 4.55, "share_on_the_guest": 0.88}, "film's_strain_energy_eV": 0.64, "atoms_within_3.6_Å_of_the_guest_xyz": "O 1.67 0.61 -0.87; O -1.41 -0.42 1.32; O -0.35 2.02 -0.91; Si -0.58 -1.50 2.28; O 0.00 -2.54 1.21; Si 1.18 2.10 -1.49; H -0.25 -0.54 -2.97; O -2.68 1.55 0.18; Si -2.55 0.80 1.60; O 0.58 -0.69 3.06; Si 2.88 -0.46 -1.28; Si -1.97 2.31 -1.07; H 2.37 -2.29 0.28; C 3.20 -1.61 0.10"}, "highest_top": {"distance_from_the_lowest_site_Å": 10.0, "film's_bonds_changed_since_then": "none", "neighbours_Å": "O 2.06, O 2.20, O 2.37", "guest's_Bader_charge_e": 0.81, "cell's_moment_μB": 2.0, "guest's_Hirshfeld_moment_μB": 1.92, "highest_filled_level": {"over_the_film's_valence_edge_eV": 2.06, "share_on_the_guest": 0.93}, "lowest_empty_level": {"over_the_film's_valence_edge_eV": 4.21, "share_on_the_guest": 0.4}, "film's_strain_energy_eV": 0.56, "atoms_within_3.6_Å_of_the_guest_xyz": "O -1.40 1.51 0.05; O -0.66 -1.81 -1.06; O -0.66 -1.73 1.49; H -0.02 0.52 -2.50; Si 0.00 -2.55 0.24; O 1.56 -2.11 0.16; H 1.30 1.53 -1.85; H 2.01 0.43 1.95; Si -2.82 0.92 -0.63; C 0.96 0.95 -2.72; O -2.44 -0.07 -1.83; H 2.48 1.71 0.81; Si -1.50 2.48 1.42; Si -2.04 -1.65 -1.98; O -0.07 2.53 2.11; H 1.66 0.15 -2.91; C 2.44 1.43 1.87; O -3.55 0.10 0.57"}, "hops": [{"top_eV": 0.31, "neighbours_at_the_top_Å": "O 1.98, O 2.00", "next_site_eV": 0.2, "neighbours_there_Å": "O 1.97, O 1.98, H 2.15", "guest_moves_Å": 1.3, "film's_largest_move_Å": 1.0}, {"top_eV": 0.38, "neighbours_at_the_top_Å": "H 1.85, O 2.03, O 2.20", "next_site_eV": 0.13, "neighbours_there_Å": "H 1.77, O 2.09, O 2.10, O 2.19", "guest_moves_Å": 2.4, "film's_largest_move_Å": 1.0, "lesser_sites_passed": 1}, {"top_eV": 0.4, "neighbours_at_the_top_Å": "H 1.86, O 2.12, O 2.15", "next_site_eV": 0.14, "neighbours_there_Å": "H 1.83, O 2.09, O 2.20, O 2.27", "guest_moves_Å": 3.8, "film's_largest_move_Å": 0.8, "lesser_sites_passed": 3}, {"top_eV": 0.53, "neighbours_at_the_top_Å": "O 1.96, O 1.97, O 2.33", "next_site_eV": 0.27, "neighbours_there_Å": "O 2.05, O 2.17, O 2.18, O 2.25", "guest_moves_Å": 2.8, "film's_largest_move_Å": 1.4}, {"top_eV": 0.45, "top_is": "the highest point of a pull or a band, as no saddle converged", "neighbours_at_the_top_Å": "H 1.83, O 2.05, O 2.14, O 2.33", "next_site_eV": 0.19, "neighbours_there_Å": "H 1.84, O 2.14, O 2.18, O 2.24, O 2.32", "guest_moves_Å": 0.4, "film's_largest_move_Å": 1.8, "lesser_sites_passed": 2}, {"top_eV": 0.62, "neighbours_at_the_top_Å": "O 2.06, O 2.20, O 2.37", "next_site_eV": 0.42, "neighbours_there_Å": "H 1.80, H 1.97, O 2.13, O 2.13", "guest_moves_Å": 3.5, "film's_largest_move_Å": 1.1, "lesser_sites_passed": 1}], "film's_bonds_changed_at_the_end": "none", "lasting_change_in_the_film_eV": 0.0}}, "cell 4": {"search": "154 pulls and 7 bands met 106 sites and 12 converged saddles, in 6,591 force calls, of which the last 4,422 gained little or nothing.", "barrier_eV": {"r²SCAN": 0.97, "r²SCAN+rVV10": 1.04, "PBEsol": 0.9, "HSE06": 0.89, "DD-PBE0": 1.01}, "r²SCAN": {"lowest_site": {"film's_bonds_changed": "none", "neighbours_Å": "O 2.03, O 2.17, O 2.19, O 2.28", "guest's_Bader_charge_e": 0.81, "cell's_moment_μB": 2.0, "guest's_Hirshfeld_moment_μB": 1.9, "highest_filled_level": {"over_the_film's_valence_edge_eV": 2.56, "share_on_the_guest": 0.9}, "film's_strain_energy_eV": 0.53, "atoms_within_3.6_Å_of_the_guest_xyz": "O -0.66 0.97 1.66; O 1.14 -1.76 0.59; O 1.51 -0.45 -1.52; O -1.59 -1.49 -0.67; H 1.88 1.73 0.25; Si 2.28 -1.50 -0.53; C 2.05 1.76 1.33; Si 0.52 1.95 2.33; O 0.34 2.74 -1.45; Si -2.22 -2.08 0.74; H 2.59 0.86 1.63; Si -2.25 0.72 2.13; O -2.61 -0.79 1.65; Si 0.85 -0.56 -3.03; Si 0.52 -2.70 1.80; O -1.96 1.64 -2.11; O -0.26 -1.72 -2.95; Si -1.73 -1.89 -2.28; O -1.03 -2.97 1.42; H -0.01 -0.91 3.34; Si -0.53 2.15 -2.69; O 0.21 0.89 -3.37"}, "highest_top": {"distance_from_the_lowest_site_Å": 9.9, "film's_bonds_changed_since_then": "none", "neighbours_Å": "H 1.88, H 1.89, O 2.07, H 2.16", "guest's_Bader_charge_e": 0.78, "cell's_moment_μB": 2.0, "guest's_Hirshfeld_moment_μB": 1.91, "highest_filled_level": {"over_the_film's_valence_edge_eV": 1.28, "share_on_the_guest": 0.87}, "lowest_empty_level": {"over_the_film's_valence_edge_eV": 3.95, "share_on_the_guest": 0.78}, "film's_strain_energy_eV": 0.67, "atoms_within_3.6_Å_of_the_guest_xyz": "H 1.58 0.89 0.50; H 0.69 -1.71 0.42; O 0.14 0.20 -2.06; H -0.22 1.06 1.87; H -0.50 -1.25 1.78; C 0.01 -2.05 1.24; C 1.94 1.40 -0.43; Si 1.78 0.50 -2.02; H -2.02 1.09 1.64; H 1.45 2.37 -0.49; C -1.16 1.62 2.05; H -0.73 -2.73 0.81; H -2.86 -0.12 -1.60; Si -1.09 0.79 -3.04; O -1.10 3.16 -0.26; H 2.98 1.57 -0.16; O 2.61 -0.87 -2.02; O 3.23 -1.40 0.48"}, "hops": [{"top_eV": 0.38, "top_is": "the highest point of a pull or a band, as no saddle converged", "neighbours_at_the_top_Å": "H 1.79, O 2.10, O 2.17, O 2.22", "next_site_eV": 0.27, "neighbours_there_Å": "H 1.79, O 2.13, O 2.16, O 2.24", "guest_moves_Å": 2.6, "film's_largest_move_Å": 0.4}, {"top_eV": 0.85, "neighbours_at_the_top_Å": "H 1.83, H 2.06, H 2.10, O 2.17, O 2.24", "next_site_eV": 0.51, "neighbours_there_Å": "H 1.91, O 2.16, O 2.16, O 2.28", "guest_moves_Å": 2.2, "film's_largest_move_Å": 1.0, "lesser_sites_passed": 1}, {"top_eV": 0.73, "neighbours_at_the_top_Å": "H 1.82, H 1.89, O 1.98, O 2.46", "next_site_eV": 0.54, "neighbours_there_Å": "H 1.76, H 1.84, O 2.00, O 2.21", "guest_moves_Å": 2.3, "film's_largest_move_Å": 0.8, "lesser_sites_passed": 2}, {"top_eV": 0.97, "neighbours_at_the_top_Å": "H 1.76, O 2.01, O 2.31", "next_site_eV": 0.46, "neighbours_there_Å": "H 1.78, O 2.14, O 2.26, O 2.30", "guest_moves_Å": 2.6, "film's_largest_move_Å": 2.1, "lesser_sites_passed": 2}, {"top_eV": 0.97, "neighbours_at_the_top_Å": "H 1.88, H 1.89, O 2.07, H 2.16", "next_site_eV": 0.54, "neighbours_there_Å": "H 1.76, H 1.87, O 2.06, O 2.13", "guest_moves_Å": 4.9, "film's_largest_move_Å": 2.1, "lesser_sites_passed": 3}], "film's_bonds_changed_at_the_end": "none", "lasting_change_in_the_film_eV": 0.0}}}, "run_times": ["further relaxations at one charge, in r²SCAN at the searches' cutoff, in our DFT code, 4 runs (145 atoms): 145 to 186 s each on one H200.", "a stretch of the search for hops, in r²SCAN at the searches' cutoff, in our DFT code, 4 runs (145 atoms): 2,189 to 2,612 s each on one H200.", "single points in r²SCAN, with the search for lower states, in our DFT code, 12 runs (144 to 145 atoms): 158 to 1,200 s each on 8 vCPUs (AMD EPYC, Intel Xeon).", "single points in r²SCAN, then r²SCAN+rVV10, then PBEsol, with the search for lower states, in our DFT code, 12 runs (145 atoms): 301 to 482 s each on 8 vCPUs (AMD EPYC, Intel Xeon).", "single points in HSE06, then DD-PBE0, with the search for lower states, in our DFT code, 12 runs (145 atoms): 41 to 84 s each on one H200.", "relaxations of the film with the guest taken out, in r²SCAN at the searches' cutoff, in our DFT code, 4 runs (144 atoms): 284 to 332 s each on 4 vCPUs (AMD EPYC)."]}